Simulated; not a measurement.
{"formula": "SrAlSi", "space_group": "P6_3/mmc", "property": "electric field gradients and quadrupole couplings", "method": {"name": "r²SCAN", "program": "dft", "known_error": "In our tests on 74 crystals, 83 quadrupole couplings of various elements lay typically 10% from the measured ones, and within 25% four times in five, though small ones can be far off."}, "notes": ["The gradients are for atoms at rest. Vzz is the tensor's principal value of largest size. A coupling is the size of eQVzz/h, for the isotope's tabulated quadrupole moment Q (Stone, IAEA, INDC(NDS)-0833, 2021). A site's number counts its element's sites in the structure's order."], "caution": "Some of these results are doubtful; see the notes after them.", "values": {"sites": {"Sr1": {"Vzz_1e21_V_per_m2": 0.45, "asymmetry": 0.0, "isotope": "87Sr", "quadrupole_coupling_size_MHz": 3.3, "highest_NQR_line_MHz": 0.55}, "Sr2": {"Vzz_1e21_V_per_m2": 1.5, "asymmetry": 0.0, "isotope": "87Sr", "quadrupole_coupling_size_MHz": 11.1, "highest_NQR_line_MHz": 1.85}, "Al1": {"Vzz_1e21_V_per_m2": 0.84, "asymmetry": 0.0, "Vzz_axis": "along c", "isotope": "27Al", "quadrupole_coupling_size_MHz": 2.99, "highest_NQR_line_MHz": 0.897}, "Al2": {"Vzz_1e21_V_per_m2": 0.54, "asymmetry": 0.0, "Vzz_axis": "along c", "isotope": "27Al", "quadrupole_coupling_size_MHz": 1.93, "highest_NQR_line_MHz": 0.578}, "Si1": {"Vzz_1e21_V_per_m2": 0.14, "asymmetry": 0.0}, "Si2": {"Vzz_1e21_V_per_m2": 0.33, "asymmetry": 0.0}}}, "structure": {"cell": {"a": 4.253, "c": 28.65}, "sites": [["Sr", "2a", 0, 0, 0], ["Sr", "4e", 0, 0, 0.1669], ["Al", "2c", "1/3", "2/3", 0.25], ["Al", "4f", "1/3", "2/3", 0.0858], ["Si", "2d", "1/3", "2/3", 0.75], ["Si", "4f", "1/3", "2/3", 0.5811]], "relaxed_in": "r²SCAN", "starting_structure": "a guess, made by putting other elements into another crystal's structure, and relaxing or resizing it with learned potentials"}, "ground_state": {"method": "r²SCAN", "program": "dft", "energy_above_hull_meV_per_atom": 0, "magnetic_order": "none"}, "notes_on_the_results": {"notes": ["At Al2, a coarser mesh of k-points changes the gradient by 6%.", "By Löwdin's projections, Al1's p orbital along the axis of Vzz holds 0.85 electrons, and the two across it 0.69 each on average; Al2's p orbital along the axis of Vzz holds 0.86 electrons, and the two across it 0.69 each on average. These counts move charge from anions to cations, so they compare only between sites with like neighbours, and to about 0.03 electron. In our tests an imbalance of under 0.2 electron followed the gradient poorly.", "At Sr1, Sr2, Si1 and Si2, a coarser mesh of k-points may change the gradient by up to a quarter, or by 0.04 × 10²¹ V/m² where it is small."]}, "run_times": {"this_property": ["r²SCAN single point with electric field gradients, 2 runs (18 atoms): 8 s (288 k-points) and 14 s (675 k-points) on 16 vCPUs (Intel Xeon).", "r²SCAN single point (18 atoms, 288 k-points): 17 s on 16 vCPUs (Intel Xeon).", "Together these used 10 vCPU-minutes."]}}